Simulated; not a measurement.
{"series": "A molecule parts over two of the surface's atoms (the etchant: HCl; the proton's relay: none; the earlier steps: 2 × HCl on one anion; the atoms to which its halves are drawn: a cation and NH₂)", "what_changes": "the surface and its site", "about": "These values are gathered from the members' own records, and the series may have further members that aren't given here. A pair of members is compared in the methods that have both. The methods disagree on it if two put it in opposite orders, each by more than any stated margin, and it's otherwise too close to tell if one is within that margin. Signs are counted likewise. A percentage is null where the mean size is within the margin. Agreement between methods doesn't show that they're right.", "quantities": [{"quantity": "the adsorption energy, in eV", "methods_and_checks": ["Plane-wave PAW DFT on slabs in the DFT code, with no zero-point terms. A learned potential proposed the structures, r²SCAN+rVV10 converged them, and any other method is a single point on those. This sort of step hasn't been checked against measurements. Where 17 saddles from the same search were set against experiments, mostly for small molecules on silicon and metals, r²SCAN+rVV10's energy from the gas was off by 0.38 eV on average (70% of their mean size), and too low in 16. In a related check of 14 measured bonds of H, O, Cl and I atoms to metals, r²SCAN+rVV10 overbound by a mean 12% (28% in the four with a halogen), where RPBE erred by 5%. RPBE has no dispersion term, so can put a state that dispersion binds, as it does a large adsorbed molecule, far too high. The methods' agreement is therefore also counted without it."], "members": [{"member": "bare TiN(100); Ti and NH₂", "note": "Its own record lists a doubt. ", "rev-vdW-DF2": -0.8, "RPBE": -0.23}, {"member": "bare ZrN(100); Zr and NH₂", "note": "Its own record lists a doubt. Its path starts after some of the surface's atoms have changed their bonds, whose barrier wasn't calculated. ", "rev-vdW-DF2": -0.79, "RPBE": -0.4}, {"member": "bare tetragonal W₂N(001), of the β-Mo₂N type; W and NH₂", "note": "Its own record lists a doubt.", "r²SCAN+rVV10": -0.32, "rev-vdW-DF2": -0.25, "RPBE": 0.03}]}, {"quantity": "the reaction energy, in eV", "methods_and_checks": ["Plane-wave PAW DFT on slabs in the DFT code, with no zero-point terms. A learned potential proposed the structures, r²SCAN+rVV10 converged them, and any other method is a single point on those. This sort of step hasn't been checked against measurements. Where 17 saddles from the same search were set against experiments, mostly for small molecules on silicon and metals, r²SCAN+rVV10's energy from the gas was off by 0.38 eV on average (70% of their mean size), and too low in 16. In a related check of 14 measured bonds of H, O, Cl and I atoms to metals, r²SCAN+rVV10 overbound by a mean 12% (28% in the four with a halogen), where RPBE erred by 5%. RPBE has no dispersion term, so can put a state that dispersion binds, as it does a large adsorbed molecule, far too high. The methods' agreement is therefore also counted without it."], "members": [{"member": "bare TiN(100); Ti and NH₂", "note": "Its own record lists a doubt. It's to the lowest product found, which is at another bond or site than the path. The path's own is -1.09 eV in r²SCAN+rVV10, from a higher form of the surface. The lowest product also has Ti79–Cl107, Ti80–Cl107 and Ti84–Cl107 formed, compared with the higher form of the surface. This value counts from a form of the surface 0.20 eV below the prepared one in r²SCAN+rVV10. ", "r²SCAN+rVV10": -1.17, "rev-vdW-DF2": -1.14, "RPBE": -1.16}, {"member": "bare ZrN(100); Zr and NH₂", "note": "Its own record lists a doubt. Its path starts after some of the surface's atoms have changed their bonds, whose barrier wasn't calculated. It's to the lowest product found. The path's own is -0.88 eV in r²SCAN+rVV10, from a higher form of the surface. The lowest product also has Zr89–Cl107 formed, and Zr79–Cl107 and Zr83–Cl107 parted, compared with the higher form of the surface. This value counts from a form of the surface 0.14 eV below the prepared one in r²SCAN+rVV10. ", "r²SCAN+rVV10": -0.98, "rev-vdW-DF2": -0.92, "RPBE": -1.1}, {"member": "bare tetragonal W₂N(001), of the β-Mo₂N type; W and NH₂", "note": "Its own record lists a doubt.", "r²SCAN+rVV10": -0.43, "rev-vdW-DF2": -0.37, "RPBE": -0.41}, {"member": "bare β-Mo₂N(001); Mo and NH₂", "note": "Its own record lists a doubt.", "r²SCAN+rVV10": -0.67, "rev-vdW-DF2": -0.6, "RPBE": -0.65}], "agreement": {"margin": 0.03, "all methods but RPBE": {"on_each_member's_sign": {"agree": 4, "disagree": 0}, "on_each_pair's_order": {"agree": 6, "disagree": 0}}, "all methods": {"on_each_member's_sign": {"agree": 4, "disagree": 0}, "on_each_pair's_order": {"agree": 6, "disagree": 0}}, "rev-vdW-DF2 against r²SCAN+rVV10": {"on_each_member's_sign": {"agree": 4, "disagree": 0}, "on_each_pair's_order": {"agree": 6, "disagree": 0}, "mean_difference": 0.055, "mean_absolute_difference_as_percent_of_the_mean_size": 6.8, "mean_absolute_difference_in_changes_between_members_as_percent_of_their_mean_size": 4.7}, "RPBE against r²SCAN+rVV10": {"on_each_member's_sign": {"agree": 4, "disagree": 0}, "on_each_pair's_order": {"agree": 6, "disagree": 0}, "mean_difference": -0.0175, "mean_absolute_difference_as_percent_of_the_mean_size": 5.2, "mean_absolute_difference_in_changes_between_members_as_percent_of_their_mean_size": 17.0}}}]}